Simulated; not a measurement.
{"formula": "NaDy(SO4)2·H2O", "space_group": "P3_121", "property": "Bader charges", "method": {"name": "r²SCAN, with Bader's analysis of the density", "program": "our DFT code", "known_error": "In our tests on ten compounds of lanthanides with 4f in the core, our DFT code's charge on the lanthanide was 0.03 to 0.08 e higher than VASP's, and no other element's differed by more."}, "notes": ["Sites are numbered by element in the order of the structure's list, and are given only where an element's atoms differ by 0.05 e or more.", "A Bader charge is not an oxidation state: in a salt it's usually smaller, and in an alloy it also counts how the atoms share the space.", "Our own script averages the atoms' charges, and gives any maximum of the density on a bond between two like atoms of a non-metal or metalloid to those atoms.", "The remaining notes are on the crystal's structure and ground state.", "Dy is calculated as trivalent, with its 4f electrons held in the core, so their moment and levels are left out. Its PAW file is pslibrary's, regenerated with an added f projector that was set by agreement with VASP.", "The gap in r²SCAN is usually too narrow, but the 4f levels that are left out, above all Pr's and Tb's, can really lie inside a wide gap, and make the real one narrower still."], "structure": {"cell": {"a": 6.827, "c": 12.661}, "sites": [["Na", "3a", 0.4739, 0, "1/3"], ["Dy", "3b", 0.4374, 0, "5/6"], ["H", "6c", 0.0406, 0.9503, 0.5442], ["S", "6c", 0.0142, 0.4572, 0.4069], ["O", "3b", 0.089, 0, "5/6"], ["O", "6c", 0.1254, 0.3839, -0.0043], ["O", "6c", 0.1331, 0.6496, 0.3332], ["O", "6c", 0.1284, 0.6214, 0.8508], ["O", "6c", 0.1736, 0.4148, 0.4677]], "relaxed_in": "r²SCAN", "starting_structure": "a calculated one from the Materials Project"}, "values": {"mean_charges_e": {"Na": 0.91, "Dy": 2.35, "H": 0.63, "S": 4.1, "O": -1.41}, "charges_of_unlike_sites_e": {"O1": -1.22, "O2": -1.43, "O3": -1.43, "O4": -1.44, "O5": -1.44}, "mean_basin_volumes_Å3": {"Na": 8.6, "Dy": 12.7, "H": 2.2, "S": 3.4, "O": 15.1}}, "ground_state": {"method": "r²SCAN", "program": "our DFT code", "energy_above_hull_meV_per_atom": 0, "magnetic_order_without_4f_moments": "none"}, "run_times": {"this_property": ["Our DFT code, r²SCAN single point with Bader charges (45 atoms, 108 k-points): 30 s on 16 vCPUs (AMD EPYC)."]}}